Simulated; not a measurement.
{"fragment": "Al(C2H5)I2", "formula": "AlC2H5I2", "face": "D0₂₃-ZrAl₃(110)", "about": "Part of a network of reactions for the thermal atomic layer deposition of ZrAl3 on itself. The slab was cut from the crystal at rev-vdW-DF2's lattice (a = 4.007, c = 17.296 Å), and is 8.6 Å thick, with its lowest 57% of atoms held and Al outermost. In rev-vdW-DF2 it had the lowest surface energy of 26 endings of 5 low-index faces that aren't polar, each in its smallest cell, at chemical potentials midway between those of the film's equilibria with its two neighbouring solids. In rev-vdW-DF2's tests of this slab with Cl, CO and an adatom, a finer k-mesh than the energies' moved an energy of adsorption by up to 0.03 eV (1.9%), a wider cell (where the site was the same) by 0.01 eV (0.7%), and more held layers by 0.05 eV (3.6%), where the percentages are of those energies' mean size. The film is taken to be this form of the crystal, though it may grow in another, or be amorphous.", "method": "Plane-wave PAW DFT. rev-vdW-DF2 made the structures and vibrations, from starts that learned potentials proposed, and r²SCAN+rVV10, optB88-vdW and RPBE are single points on those structures. optB88-vdW is close kin to rev-vdW-DF2, so their agreement shows little, and RPBE has no dispersion, so it binds large fragments too weakly. A star marks what is adsorbed. Each fragment is alone in its cell on a clean face, where a film that grows is crowded and rough. Energies are electronic, with no zero-point energy unless they say so. The slab is Al66Zr18, with its lowest 48 atoms held, in a cell of 1.47 nm² by 27.5 Å, with a dipole correction. Its k-mesh is 2×2 shifted for structures and 3×3 shifted for energies, which are extrapolated from a Gaussian smearing of 0.2 eV. Each energy had a search for lower electronic states. rev-vdW-DF2's also tested for a magnet, and the other methods have spin only where it found one. Free molecules and solids were relaxed in rev-vdW-DF2 too, in cells and meshes of their own, and each method has one cutoff for them and the slab. Atoms count as bonded within 1.22 times the sum of their covalent radii plus 0.1 Å, and hollows of different stacking aren't told apart. Wavenumbers are with the slab held still, so by the reduced mass the stretch of a bond to one of its atoms is too low, by up to about half where that atom is much the lighter.", "search": "The learned potential PET-MAD relaxed 112 starts, which were made by docking it at random sites. It then tried 96 changes to the lowest. Another learned potential relaxed 144 more starts. DFT relaxed 5 of the proposed structures.", "known_errors": ["Against 9 binding energies of H, O and small molecules on Ru, Rh and Ir, derived from measurements, the mean absolute error was 0.33 eV (29% of the mean size) in rev-vdW-DF2, 0.49 (43%) in r²SCAN+rVV10, 0.33 (29%) in optB88-vdW and 0.29 (25%) in RPBE. In rev-vdW-DF2, all of them were too strong. RPBE's error is mostly that of NH₃ and two alkanes, which it binds too weakly or not at all. In rev-vdW-DF2, 7 differences between them of over 0.2 eV (0.61 on average) were 25% off, and 100% had the right sign. So rev-vdW-DF2 missed our pass mark (0.2 eV and 25%, with differences under 50% off and 85% right in sign). Trends between faces are barely tested. No measured case had a halogen, a precursor or a large ligand, or was on Mo or a compound.", "In all 26 whole reactions that were checked against tabulated enthalpies (of metal halides, carbonyls and RuO₄), all four methods put the way from the gaseous precursor to the film too far uphill, by a mean 1.6 to 1.9 eV a molecule (47% to 57% of the mean size). Their spread doesn't show this error, and how it's shared among the steps is unknown.", "A random 75 early fragments were searched again, about three times as hard and from another seed. In rev-vdW-DF2 that found a state over 0.1 eV lower (3% of a mean formation energy) in 6 of them, by at most 0.8 eV. The larger ones among them had had about 50 to 65 starts on PET-MAD, where later ones have 112."], "first_starts_that_became_something_else_on_PET-MAD": {"Al(C2H5)I* + I*": 36, "Al(C2H5)* + 2 I*": 5}, "adsorption_energy_eV": {"reaction": "Al(C2H5)I2(g) → Al(C2H5)I2*", "rev-vdW-DF2": -2.2, "r²SCAN+rVV10": -2.28, "optB88-vdW": -2.18, "RPBE": -1.11, "range": "1.17 eV, 60% of their mean size (0.10 eV without RPBE)", "signs": "agree"}, "formation_energy_eV": {"reaction": "Al(solid) + 2 CH4(g) + 2 HI(g) → Al(C2H5)I2* + 2.5 H2(g)", "rev-vdW-DF2": -2.73, "r²SCAN+rVV10": -2.74, "optB88-vdW": -2.94, "RPBE": -1.43, "range": "1.51 eV, 61% of their mean size (0.21 eV without RPBE)", "signs": "agree"}, "desorption": {"about": "Whole, by detailed balance with an ideal gas, assuming that every collision sticks with no barrier, on 15 sites a nm². It may react sooner. The adsorbate's atoms vibrate harmonically on a rigid slab, with imaginary modes and those under 50 cm⁻¹ raised to that, which understates the entropy of what is loosely bound.", "°C": [200, 300, 400], "rev-vdW-DF2_zero_point_change_on_adsorbing_eV": -0.0, "free_energy_of_adsorption_at_10_Pa_eV": {"rev-vdW-DF2": [-0.79, -0.51, -0.23], "r²SCAN+rVV10": [-0.87, -0.59, -0.31], "optB88-vdW": [-0.77, -0.49, -0.21], "RPBE": [0.29, 0.58, 0.86]}, "log10_rate_constant_per_s": {"rev-vdW-DF2": [-4.7, -0.8, 1.9], "r²SCAN+rVV10": [-5.6, -1.5, 1.3], "optB88-vdW": [-4.6, -0.7, 2.0], "RPBE": [6.8, 8.7, 10.0], "range": [12.4, 10.2, 8.7], "range_without_RPBE": [1.0, 0.8, 0.7]}}, "in_rev-vdW-DF2": {"bonded": "Al to 4 Al and 1 Zr; I to 1 Al (×2)", "bonds_to_the_slab_Å": {"Al1–Zr(s)": [2.89], "Al1–Al(s)": [3.01, 3.04, 3.09, 3.1], "I9–Al(s)": [2.72], "I10–Al(s)": [2.69]}, "own_bonds_Å": {"Al1–C2": 2.0, "C2–C5": 1.53, "Al1–I9": 2.87, "Al1–I10": 2.98}, "bader_charge_e": -1.04, "bader_charges_e": {"Al1": 1.09, "C2": -0.64, "C5": 0.02, "I9": -0.72, "I10": -0.71}, "work_function_eV": {"clean": 4.21, "with_it": 4.49}, "d_band_centre_of_the_bonded_atoms_when_clean_eV": 1.24, "largest_move_of_a_slab_atom_Å": 0.14, "wavenumbers_cm-1": "15 22 32 53 58 89 101 107 129 135 156 185 235 266 549 590 900 932 994 1155 1211 1351 1383 1427 1446 2898 2903 2945 2960 2966", "poses_and_their_eV_above_it_on_the_structures_mesh": [["Al to 4 Al and 1 Zr; I to 1 Al (×2)", 0.0], ["Al to 3 Al and 1 Zr; I to 1 Al (×2)", 0.18]], "structure_Å": "Al1 0.00 0.00 1.45; C2 -0.74 -1.09 2.96; H3 -0.22 -2.07 2.91; H4 -0.37 -0.60 3.88; C5 -2.25 -1.30 3.03; H6 -2.54 -1.87 3.93; H7 -2.80 -0.34 3.06; H8 -2.62 -1.86 2.16; I9 2.66 -0.20 2.53; I10 -0.34 2.66 2.76; Zr(s) -0.12 0.14 -1.43; Al(s) -0.66 2.60 0.09; Al(s) -2.64 0.60 -0.05; Al(s) 2.53 -0.40 -0.18; Al(s) 0.46 -2.48 -0.33"}, "doubts": ["Some of these results are doubtful; see the notes after them."], "notes_on_the_results": {"doubts": ["In DFT 3 of its 5 starts didn't stay whole, and the lowest of those became Al(C2H5)I* + I*, so this minimum may be a high and short-lived one, whose energy is no guide to how strongly the face binds it."]}, "run_times": ["a search for a fragment's poses with the learned potential PET-MAD (94 atoms): 693 s on 16 vCPUs (AMD EPYC).", "relaxations with a learned potential, and not DFT (94 atoms): 22 s on one shared H100.", "rev-vdW-DF2 relaxation of a slab, 6 runs (84 to 94 atoms): 34 to 556 s each on 16 vCPUs (AMD EPYC, Intel Xeon).", "rev-vdW-DF2 single point on a slab, with a search for lower electronic states, 3 runs (84 to 94 atoms): 20 to 343 s each on 16 vCPUs (AMD EPYC).", "r²SCAN+rVV10 single point on a slab, with a search for lower electronic states, 2 runs (84 to 94 atoms): 112 to 302 s each on 16 vCPUs (AMD EPYC, Intel Xeon).", "optB88-vdW single point on a slab, with a search for lower electronic states, 2 runs (84 to 94 atoms): 71 to 86 s each on 16 vCPUs (AMD EPYC, Intel Xeon).", "RPBE single point on a slab, with a search for lower electronic states, 2 runs (84 to 94 atoms): 30 to 32 s each on 16 vCPUs (AMD EPYC).", "rev-vdW-DF2 force constants of an adsorbate by finite differences in the DFT code, 2 runs (94 atoms): 570 to 1,335 s each on 16 vCPUs (Intel Xeon)."]}